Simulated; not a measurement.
{"step": "Mo((CH3)3CN)2(N(CH3)2)2* → Mo((CH3)3CN)2(N(CH3)2)* + N(CH3)2*", "covered_by": "Cl*, 8 in the cell, or 4.8 a nm²", "face": "tetragonal MoSi₂(112)", "about": "Part of a network of reactions for the thermal atomic layer deposition of MoSi2 on itself. The slab was cut from the crystal at rev-vdW-DF2's lattice (a = 3.215, c = 7.867 Å), and is 8.3 Å thick, with its lowest 57% of atoms held and Si outermost. In rev-vdW-DF2 it had the lowest surface energy of 19 endings of 9 low-index faces that aren't polar, each in its smallest cell, at chemical potentials midway between those of the film's equilibria with its two neighbouring solids. In rev-vdW-DF2's tests of this slab with Cl, CO and an adatom, a finer k-mesh than the energies' moved an energy of adsorption by up to 0.02 eV (1.8%), a wider cell (where the site was the same) by 0.03 eV (2.3%), and more held layers by 0.09 eV (7.4%), where the percentages are of those energies' mean size. Its outer atoms shift off their symmetric places, in patterns that lie within 0.02 eV a cell of one another. The film is taken to be this form of the crystal, though it may grow in another, or be amorphous.", "method": "Plane-wave PAW DFT in our DFT code. rev-vdW-DF2 made the structures and vibrations, from starts that learned potentials proposed, and r²SCAN+rVV10, optB88-vdW and RPBE are single points on those structures. optB88-vdW is close kin to rev-vdW-DF2, so their agreement shows little. RPBE has no dispersion, so it binds large fragments too weakly, to the slab and to each other. A star marks what is adsorbed. Energies are electronic, with no zero-point energy unless they say so. PET-MAD ran with D3 dispersion. The slab is Mo32Si80, with its lowest 64 atoms held, in a cell of 1.65 nm² by 30 Å, with a dipole correction. Its k-mesh is 2×2 shifted for structures and 2×2 shifted for energies, which are extrapolated from a Gaussian smearing of 0.2 eV. Each energy had a search for lower electronic states. rev-vdW-DF2's also tested for a magnet, and the other methods have spin only where it found one. In a bond or a structure the slab's atoms are marked (s) and the layer's (l), and z is from the slab's highest atom under the layer alone. Atoms count as bonded within 1.22 times the sum of their covalent radii plus 0.1 Å, and hollows of different stacking aren't told apart. Wavenumbers are with the slab held still, so by the reduced mass the stretch of a bond to one of its atoms is too low, by up to about half where that atom is much the lighter. The layer is held still too, so the stretch of a heavy atom's bond to one of its light atoms can be several times too low. The layer's copies are spectators, and whatever the equation names is added to them. Every structure has that same count, which stay whole on the slab but are arranged anew, and its energy is taken against the layer alone, as its own search arranged it, which needn't be the lowest way. What is added can squeeze the spectators into the rest of a small cell, which can cost more than on a wide face at this coverage. Only a metal atom that is added, bare or in a complex, may bond to spectators, and not if one of its ligands is their like. Any other bond to one counts as another species, and so as another step. Whether such a layer would form, or last at a process's temperature, isn't tested here. Each reactant and product is at its lowest found, in a cell of its own with the whole layer. But Mo((CH3)3CN)2(N(CH3)2)2* was sought by landing the free molecule, so a lower form may lie behind a barrier. A path may pass through such a form, and the values still count from the given one.", "the_layer_alone_in_rev-vdW-DF2": {"copies_by_their_bonds": {"Cl to 1 Si": 8}}, "search": "The learned potential PET-MAD began 18 scans and 40 guesses with the bonds half made, tried tops in 64 further arrangements of the spectators, and refined the lowest. A further search put DFT's top on the clean face among the spectators. DFT tried only the lowest few paths, and a lower one may exist. Moves between sites, of the spectators too, are taken to be faster than the step.", "known_errors": ["Against 15 barriers of small molecules on Ru, Rh, Ir and NiAl, derived from measurements (three are those of functionals that match molecular beams, one of them RPBE), the mean absolute error was 0.41 eV (46% of the mean size) in rev-vdW-DF2, 0.50 (55%) in r²SCAN+rVV10, 0.35 (39%) in optB88-vdW and 0.16 (18%) in RPBE. On average rev-vdW-DF2 put the 7 from the gas 0.56 eV (77%) too low, the 5 splittings on the surface 0.29 eV (31%) too low and the 3 recombinations 0.28 eV (22%) too high. In rev-vdW-DF2, 29 differences between them of over 0.2 eV (0.87 on average) were 58% off, and 86% had the right sign. So rev-vdW-DF2 missed our pass mark (0.2 eV and 25%, with differences under 50% off and 85% right in sign). RPBE met it. Trends between faces are barely tested. No measured case had a halogen, a precursor or a large ligand, or was on Mo or a silicide.", "In all 26 whole reactions that were checked against tabulated enthalpies (of metal halides, carbonyls and RuO₄), all four methods put the way from the gaseous precursor to the film too far uphill, by a mean 1.6 to 1.9 eV a molecule (47% to 57% of the mean size). Their spread doesn't show this error, and how it's shared among the steps is unknown.", "That check is of clean faces. Among spectators only two values were checked, water's binding among O on Ru and CO's barrier to burning among O on Rh (with 0.44 of a layer, against the measured 0.5), and the mean absolute error was 0.18 eV (20% of the mean size) in rev-vdW-DF2, 0.33 (37%) in r²SCAN+rVV10, 0.18 (21%) in optB88-vdW and 0.27 (30%) in RPBE. These are too few for a pass.", "A lower arrangement may exist. A fragment that is no step's reactant has seldom had such a start.", "Of 161 random states and tops on covered faces, a search twice as long from another seed found one lower by over 0.1 eV for 29 (18%), by 1.12 eV at most, and only a higher one for 25. It found one for 1 of the 2 that had none.", "In 14 random cases with no spin in the narrower cells, VASP's r²SCAN+rVV10 gave the saddles' heights over their two ends within 0.008 eV of this program's on average (1.0% of their mean size), and 0.04 eV at worst."], "outcome": "The top is a saddle that was converged on DFT's forces, with a negative curvature along its mode. DFT relaxations from its two sides gave the structures before and after it. Those could stop at 0.05 eV/Å, so either may be a shelf and no true minimum.", "top_above_the_reactants_eV": {"covered": {"rev-vdW-DF2": 1.14, "r²SCAN+rVV10": 1.3, "optB88-vdW": 1.14, "RPBE": 1.59, "range": "0.45 eV, 35% of their mean size (0.16 eV without RPBE)"}, "clean": {"rev-vdW-DF2": 0.3, "r²SCAN+rVV10": 0.36, "optB88-vdW": 0.3, "RPBE": 0.23}}, "top_above_the_free_molecule_eV": {"covered": {"rev-vdW-DF2": -0.49, "r²SCAN+rVV10": -0.98, "optB88-vdW": -0.73, "RPBE": 4.22, "range": "5.20 eV, 324% of their mean size (0.49 eV without RPBE)", "signs": "differ, but only by RPBE's"}, "clean": {"rev-vdW-DF2": -2.78, "r²SCAN+rVV10": -3.11, "optB88-vdW": -2.95, "RPBE": 0.18}}, "rise_of_the_top_from_the_clean_face_eV": {"rev-vdW-DF2": 2.29, "r²SCAN+rVV10": 2.13, "optB88-vdW": 2.22, "RPBE": 4.04, "range": "1.91 eV, 72% of their mean size (0.16 eV without RPBE)", "signs": "agree"}, "rates": {"about": "By transition-state theory, at kT/h over the highest in free energy of the top and the two sides, with no tunnelling, diffusion or count of equivalent paths. Where two fragments meet, a constant is per site, and is to be multiplied by both coverages. The adsorbate's atoms vibrate harmonically on a rigid slab, with imaginary modes and those under 50 cm⁻¹ raised to that, which understates the entropy of what is loosely bound. They leave out the layer's own vibrations and the entropy of its arrangements. The products apart have no energy here, so no rise to them is counted.", "°C": [200, 300, 400], "forward": {"rev-vdW-DF2_zero_point_change_to_the_top_eV": -0.03, "rev-vdW-DF2_prefactor_over_the_top_at_300_°C_per_s": "2.6e+12", "log10_rate_constant_per_s": {"rev-vdW-DF2": [0.6, 2.7, 4.1], "r²SCAN+rVV10": [-1.1, 1.3, 3.0], "optB88-vdW": [0.7, 2.7, 4.2], "RPBE": [-4.2, -1.3, 0.8], "range": [4.9, 4.0, 3.4], "range_without_RPBE": [1.8, 1.4, 1.2]}}, "from_the_gas": {"about": "Of an ideal gas that is trapped at every collision, and then either leaves or takes this step, on 15 sites a nm². It assumes a free way to where the path begins, which may be a ready hole in the layer, so the real chance may be orders of magnitude lower.", "collisions_per_site_and_s_at_10_Pa": [4500.0, 4100.0, 3700.0], "log10_chance_per_collision_if_the_way_in_is_free": {"rev-vdW-DF2": [-8.1, -8.6, -9.0], "r²SCAN+rVV10": [-2.8, -4.3, -5.3], "optB88-vdW": [-5.5, -6.5, -7.2], "RPBE": [-58.2, -50.1, -44.3], "range": [55.4, 45.8, 39.0], "range_without_RPBE": [5.3, 4.3, 3.7]}}}, "in_rev-vdW-DF2": {"apart": {"Mo((CH3)3CN)2(N(CH3)2)2*": "Mo to 1 Mo; N to 1 Si (×2)"}, "along_the_path": {"before": {"eV_against_the_top_on_the_structures_mesh": -0.92, "parting_Mo1–N34_Å": 2.27, "bonded": "Mo to 1 Mo and 1 Si; N to 1 Si (×3); Mo to a spectator's Cl"}, "top": {"eV_against_the_top_on_the_structures_mesh": 0.0, "parting_Mo1–N34_Å": 3.45, "bonded": "Mo to 1 Mo and 2 Si; N to 1 Si (×3); Mo to a spectator's Cl"}, "after": {"eV_against_the_top_on_the_structures_mesh": -0.27, "parting_Mo1–N34_Å": 3.94, "bonded": "Mo to 1 Mo and 2 Si; N to 1 Si (×2); N to 1 Mo and 1 Si; Mo to a spectator's Cl"}}, "at_the_top": {"bonds_to_the_slab_Å": {"Mo1–Si(s)": [2.91, 2.98], "Mo1–Mo(s)": [3.31], "N29–Si(s)": [1.8], "N34–Si(s)": [1.75], "N43–Si(s)": [1.91]}, "own_bonds_Å": {"C2–C6": 1.54, "C6–C7": 1.54, "C6–C11": 1.54, "Mo1–N15": 1.75, "C6–N15": 1.46, "C16–C20": 1.53, "C20–C21": 1.53, "C20–C25": 1.53, "Mo1–N29": 1.98, "C20–N29": 1.53, "C30–N34": 1.46, "N34–C35": 1.46, "Mo1–N43": 2.15, "C39–N43": 1.49, "N43–C44": 1.49}, "bader_charge_e": -0.96, "bader_charges_e": {"Mo1": 1.76, "C2": 0.03, "C6": 0.36, "C7": 0.03, "C11": 0.03, "N15": -0.94, "C16": 0.01, "C20": 0.3, "C21": 0.02, "C25": 0.03, "N29": -1.44, "C30": 0.33, "N34": -1.42, "C35": 0.32, "C39": 0.27, "N43": -1.31, "C44": 0.27}, "work_function_eV": {"the_layer_alone": 5.84, "with_it": 3.97}, "moment_of_the_cell_μB": 0.76, "wavenumbers_cm-1": "150i 37 43 66 94 98 105 107 118 130 144 165 173 177 182 199 213 217 220 225 234 245 267 270 273 278 281 287 292 294 298 299 309 316 350 361 364 376 399 419 468 486 498 509 529 532 543 577 624 775 783 839 881 898 899 900 906 929 931 940 986 1005 1009 1010 1017 1041 1062 1064 1090 1098 1108 1129 1136 1153 1173 1184 1185 1192 1193 1212 1241 1338 1340 1342 1344 1372 1374 1379 1385 1402 1404 1405 1411 1415 1418 1420 1422 1426 1431 1431 1432 1439 1440 1444 1445 1448 1455 1456 1464 1465 1478 2900 2920 2936 2947 2949 2950 2954 2958 2960 2969 2975 2988 2991 3019 3020 3020 3026 3028 3029 3032 3034 3043 3046 3048 3060 3063 3064 3068 3094 3105", "to_the_nearest_spectators_Å": ["Mo1–Cl(l) 2.48", "H17–Cl(l) 2.42", "H46–Cl(l) 2.44", "H24–Cl(l) 2.48"], "structure_Å": "Mo1 0.00 0.00 2.11; C2 -1.82 1.79 4.99; H3 -1.32 2.64 4.50; H4 -2.72 1.55 4.41; H5 -2.13 2.10 6.00; C6 -0.88 0.57 5.12; C7 -1.66 -0.61 5.71; H8 -2.47 -0.92 5.03; H9 -2.11 -0.31 6.67; H10 -1.00 -1.47 5.89; C11 0.30 0.93 6.03; H12 0.97 0.07 6.18; H13 0.89 1.76 5.62; H14 -0.08 1.24 7.02; N15 -0.36 0.18 3.81; C16 2.66 -3.55 2.56; H17 2.13 -4.35 2.02; H18 3.16 -4.01 3.42; H19 3.43 -3.14 1.90; C20 1.69 -2.48 3.07; C21 2.44 -1.58 4.06; H22 2.80 -2.20 4.90; H23 1.78 -0.81 4.47; H24 3.32 -1.11 3.61; C25 0.60 -3.20 3.87; H26 0.09 -3.96 3.27; H27 1.08 -3.72 4.71; H28 -0.13 -2.49 4.27; N29 1.09 -1.64 1.94; C30 -2.08 -3.05 2.17; H31 -1.14 -3.31 1.68; H32 -2.72 -3.94 2.23; H33 -1.87 -2.72 3.20; N34 -2.75 -1.97 1.45; C35 -3.95 -1.48 2.13; H36 -4.55 -2.32 2.49; H37 -4.56 -0.87 1.45; H38 -3.67 -0.84 2.98; C39 0.96 2.93 2.51; H40 -0.05 3.21 2.18; H41 0.97 2.82 3.61; H42 1.68 3.71 2.22; N43 1.38 1.63 1.90; C44 2.71 1.29 2.45; H45 3.06 0.34 2.04; H46 3.43 2.08 2.20; H47 2.64 1.20 3.55; Mo(s) -0.23 -0.04 -1.19; Si(s) 1.03 -1.89 0.16; Si(s) 1.29 1.65 -0.01; Si(s) -2.24 -1.34 -0.10; Cl(l) -2.00 1.43 1.80; Cl(l) 0.37 -5.76 1.13; Cl(l) 4.95 3.99 2.19; Cl(l) 5.23 -1.43 2.05"}}, "notes": ["Mo((CH3)3CN)2(N(CH3)2)2* is bound differently on the clean face (Mo to 1 Mo and 2 Si; N to 1 Si (×2)), so the two faces' values are of unlike states.", "The top's structure and vibrations were found without spin. Its single point has spin, which lowers it by 0.04 eV in rev-vdW-DF2.", "In RPBE the reactant lies above the free molecule at this structure, so barriers and rates from that state mean little there."], "doubts": ["The barrier to getting through the layer from the gas has no estimate here, and may be what limits this step.", "Some of these results are doubtful; see the notes after them."], "notes_on_the_results": {"doubts": ["Mo((CH3)3CN)2(N(CH3)2)2*, with the layer, moves an atom of the slab by about 0.93 Å, so it doesn't simply lie on the face as that was cut.", "The top, with the layer, moves an atom of the slab by about 1.3 Å, so it doesn't simply lie on the face as that was cut."]}, "run_times": ["a search for a fragment's layers with the learned potential PET-MAD (136 atoms): 4,446 s on 16 vCPUs (AMD EPYC).", "anneals by molecular dynamics, and relaxations with a learned potential, and not DFT (120 atoms): 93 s on one shared H100.", "relaxations with a learned potential, and not DFT (120 atoms): 1 s on one shared H100.", "rev-vdW-DF2 relaxation of a slab in our DFT code, 5 runs (120 atoms): 126 to 589 s each on 16 vCPUs (Intel Xeon).", "rev-vdW-DF2 single point on a slab in our DFT code, with a search for lower electronic states, 4 runs (120 to 167 atoms): 68 to 456 s each on 16 vCPUs (AMD EPYC, Intel Xeon).", "a search for a fragment's poses with the learned potential PET-MAD (159 atoms): 3,012 s on 16 vCPUs (AMD EPYC).", "a search for a step's saddles with the learned potential PET-MAD, 3 runs (159 to 167 atoms): 2,599 to 4,332 s each on 16 vCPUs (AMD EPYC).", "a search for a fragment's poses among spectators with the learned potential PET-MAD (167 atoms): 3,442 s on 16 vCPUs (Intel Xeon).", "rev-vdW-DF2 search for a saddle and its ends in our DFT code, with the learned potential PET-MAD choosing the steps (167 atoms): 3,304 s on 16 vCPUs (Intel Xeon).", "r²SCAN+rVV10 single point on a slab in our DFT code, with a search for lower electronic states, 2 runs (120 to 167 atoms): 119 to 648 s each on 16 vCPUs (AMD EPYC, Intel Xeon).", "optB88-vdW single point on a slab in our DFT code, with a search for lower electronic states, 2 runs (120 to 167 atoms): 144 to 451 s each on 16 vCPUs (Intel Xeon).", "RPBE single point on a slab in our DFT code, with a search for lower electronic states, 2 runs (120 to 167 atoms): 46 to 236 s each on 16 vCPUs (Intel Xeon).", "rev-vdW-DF2 force constants of an adsorbate by finite differences in our DFT code, 8 runs (167 atoms): 917 to 2,283 s each on 16 vCPUs (AMD EPYC, Intel Xeon)."]}